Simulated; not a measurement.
{"formula": "LiPaN2", "space_group": "I4_1/amd", "property": "band gap", "method": {"name": "HSE06, without phonons or spin–orbit coupling, but for the values that name the coupling", "program": "dft", "known_error": "In our three tests on gaps that end in an empty f level, HSE06 without spin–orbit coupling lay 0 to 1.1 eV above the measured optical gap."}, "notes": ["The change that spin–orbit coupling makes to the gap is from HSE06 made self-consistent with it.", "The remaining notes are on the crystal's structure and ground state.", "Few compounds of Pa have been made, so a missing competing phase is likelier than usual."], "values": {"band_gap_eV": 2.93, "gap_type": "direct", "valence_top_at": "Γ", "conduction_bottom_at": "Γ", "least_direct_gap_eV": 2.93, "band_gap_with_spin_orbit_eV": 2.44, "least_direct_gap_with_spin_orbit_eV": 2.44}, "structure": {"origin_choice": 2, "cell": {"a": 4.413, "c": 11.441}, "sites": [["Li", "4a", 0, 0.75, 0.125], ["Pa", "4b", 0, 0.25, 0.375], ["N", "8e", 0, 0.25, 0.1682]], "relaxed_in": "r²SCAN", "starting_structure": "a calculated one from the Alexandria database"}, "ground_state": {"method": "r²SCAN", "program": "dft", "energy_above_hull_meV_per_atom": 0, "band_gap_eV": 1.98, "band_gap_with_spin_orbit_eV": 1.52, "magnetic_order": "none"}, "run_times": {"this_property": ["HSE06 single point with band energies (8 atoms, 75 k-points, bands at 3 k-points): 25 s on 16 vCPUs (AMD EPYC).", "HSE06 single point (8 atoms, 32 k-points): 10 s on 16 vCPUs (AMD EPYC).", "HSE06+SOC single point (8 atoms, 32 k-points): 31 s on 16 vCPUs (AMD EPYC).", "Together these used 18 vCPU-minutes."]}}